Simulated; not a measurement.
{"formula": "C15H16INO3", "space_group": "P2_1", "property": "Bader charges", "method": {"name": "r²SCAN+rVV10, with Bader's analysis of the density", "program": "our DFT code", "known_error": "In our tests on over 100 crystals, our DFT code's and VASP's mean charges of an element differed by 0.01 e in the median, and by about 0.3 e at most, in perchlorates, where our DFT code's match a calculation with all the electrons."}, "notes": ["Sites are numbered by element in the order of the structure's list, and are given only where an element's atoms differ by 0.05 e or more.", "A Bader charge is not an oxidation state: in a salt it's usually smaller, and in an alloy it also counts how the atoms share the space.", "Our own script averages the atoms' charges, and gives any maximum of the density on a bond between two like atoms of a non-metal or metalloid to those atoms.", "The values leave out spin–orbit coupling.", "The remaining notes are on the crystal's structure and ground state.", "In a crystal of molecules, the gap in r²SCAN+rVV10 was typically 35 to 45% narrower than by G₀W₀ in our tests.", "With spin–orbit coupling a gap in r²SCAN+rVV10 is usually too narrow, so it needn't be nearer the real one than the gap without."], "caution": "The crystal's structure or ground state is in some doubt; see the notes after the results.", "structure": {"cell": {"a": 7.945, "b": 7.37, "c": 12.353, "beta": 99.56}, "sites": [["C", "2a", 0.0007, 0, 0.197], ["C", "2a", 0.1399, 0.383, 0.8669], ["C", "2a", 0.0949, 0.3694, 0.4498], ["C", "2a", 0.1549, 0.3775, 0.562], ["C", "2a", 0.1438, 0.5019, 0.3809], ["C", "2a", 0.1018, 0.0944, 0.1206], ["C", "2a", 0.2661, 0.515, 0.6052], ["C", "2a", 0.2523, 0.6411, 0.4243], ["C", "2a", 0.3149, 0.6478, 0.5367], ["C", "2a", 0.2521, 0.0145, 0.0812], ["C", "2a", 0.3283, 0.9818, 0.584], ["C", "2a", 0.278, 0.179, 0.1566], ["C", "2a", 0.4032, 0.8834, 0.7603], ["C", "2a", 0.3651, 0.1662, 0.2715], ["C", "2a", 0.4282, 0.8057, 0.5795], ["H", "2a", 0.0544, 0.6036, 0.7559], ["H", "2a", 0.0842, 0.2793, 0.9133], ["H", "2a", 0.0109, 0.2599, 0.4165], ["H", "2a", 0.0214, 0.1754, 0.0588], ["H", "2a", 0.116, 0.2758, 0.6162], ["H", "2a", 0.0844, 0.9181, 0.2565], ["H", "2a", 0.0968, 0.4976, 0.2932], ["H", "2a", 0.2294, 0.4637, 0.9243], ["H", "2a", 0.2126, 0.3122, 0.8122], ["H", "2a", 0.2106, 0.9873, 0.5253], ["H", "2a", 0.3151, 0.5167, 0.6925], ["H", "2a", 0.2892, 0.7457, 0.3709], ["H", "2a", 0.2732, 0.0375, -0.0021], ["H", "2a", 0.3067, 0.3007, 0.1143], ["H", "2a", 0.4066, 0.1007, 0.5758], ["H", "2a", 0.4704, 0.3243, 0.4692], ["O", "2a", 0.2866, 0.9827, 0.6938], ["O", "2a", 0.3282, 0.0616, 0.3402], ["O", "2a", 0.4117, 0.8786, 0.8585], ["N", "2a", 0.5027, 0.7899, 0.6955], ["I", "2a", 0.3528, 0.7546, 0.1288]], "relaxed_in": "r²SCAN+rVV10", "starting_structure": "a measured one from the Crystallography Open Database"}, "values": {"mean_charges_e": {"C": 0.25, "H": 0.06, "O": -1.19, "N": -1.26, "I": 0.1}, "charges_of_unlike_sites_e": {"C1": 0.06, "C2": -0.02, "C3": -0.04, "C4": -0.04, "C5": -0.05, "C6": 0.0, "C7": -0.05, "C8": -0.06, "C9": -0.04, "C10": -0.24, "C11": 0.43, "C12": -0.06, "C13": 2.1, "C14": 1.47, "C15": 0.37, "H1": 0.0, "H2": -0.01, "H3": 0.06, "H4": 0.05, "H5": 0.06, "H6": 0.04, "H7": 0.06, "H8": 0.02, "H9": 0.02, "H10": 0.09, "H11": 0.05, "H12": 0.09, "H13": 0.14, "H14": 0.1, "H15": 0.06, "H16": 0.09, "O1": -1.12, "O2": -1.21, "O3": -1.24}, "mean_basin_volumes_Å3": {"C": 8.9, "H": 6.4, "O": 16.8, "N": 10.9, "I": 46.6}}, "ground_state": {"method": "r²SCAN+rVV10", "program": "our DFT code", "energy_above_hull_meV_per_atom": 228, "magnetic_order": "none"}, "notes_on_the_results": {"notes": ["The basins leave out 3% of the cell, where the density is under 0.001 electrons per bohr³.", "The remaining notes are on the crystal's structure and ground state.", "The crystal's relaxation moved far from the starting structure.", "Its volume ends 7% smaller than in the measured structure from which it began. The calculation leaves out thermal and zero-point expansion."]}, "run_times": {"this_property": ["Our DFT code, r²SCAN+rVV10 single point with Bader charges (72 atoms, 60 k-points): 81 s on 16 vCPUs (Intel Xeon)."]}}